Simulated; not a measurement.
{"formula": "Cs2CrF6", "space_group": "Fm-3m", "property": "phonon spectrum", "method": {"name": "harmonic phonons by finite displacements in r²SCAN+U", "program": "The DFT code for the forces and phonopy 4.13 for the interpolation, with our own scripts for the force constants and sums", "known_error": "In our tests of r²SCAN on magnetic insulators, mostly with a U, the highest optical frequency at Γ, without any longitudinal shift, was typically 1% from the measured one and at worst 35% (17 crystals), and the entropy, which lacks the spins' part, up to 22% too low (4)."}, "notes": ["The force constants are from frozen waves at 4 distinct wavevectors, on a superlattice that is at least 12 Å across.", "Its magnetic state has less symmetry than its space group, as has any distortion that comes with it, which can split modes, and where it makes two kinds of one named point, the softer is listed.", "The LO–TO splitting is from Born charges and ε∞ found by perturbation theory with PBEsol+U, on the crystal as relaxed in PBEsol+U, with a U of 2.8 eV on Cr, so the longitudinal modes and the highest frequency are less sure than the rest.", "The optical frequencies at Γ are without the shift of the longitudinal modes.", "The sums over the modes are given whether or not the crystal survives to each temperature, and leave out anharmonicity, thermal expansion and the spins' part.", "An instability between the calculated wavevectors could be missed, as could a weak one to a uniform strain.", "The Debye temperature is that of a Debye spectrum with the same mean frequency, and can lie far from the usual one, which rests on the sound waves.", "The dispersion's lines are in the reciprocal axes of the conventional cell, and run from Γ up to the wave that doubles the primitive cell. A point with * is interpolated, which is least sure for the lowest branches, and can make a real mode imaginary. At ζ = 0 the longitudinal modes have their shift for that direction. The moments make some equivalent directions unlike. Each line is only one of those, and its indices don't say which.", "The remaining notes are on the crystal's structure and ground state.", "In our tests on five chlorides and bromides, the gap in r²SCAN with a U was up to 1.5 eV too narrow. We have tested no fluoride, whose gap may be several eV too narrow.", "r²SCAN+U can choose the wrong magnetic order, or give one to a crystal that really has none."], "caution": "Some of these results are doubtful; see the notes after them.", "structure": {"cell": {"a": 8.959}, "sites": [["Cs", "8c", 0.25, 0.25, 0.25], ["Cr", "4a", 0, 0, 0], ["F", "24e", 0.2044, 0, 0]], "relaxed_in": "r²SCAN+U (U = 1 eV on Cr)", "starting_structure": "a calculated one from the Materials Project"}, "values": {"has_imaginary_modes": false, "highest_frequency_cm-1": 653, "optical_frequencies_at_gamma_cm-1": [64, 64, 64, 80, 80, 82, 87, 87, 87, 183, 183, 226, 285, 287, 287, 302, 317, 317, 379, 379, 590, 594, 604, 604], "highest_longitudinal_frequency_at_gamma_cm-1": 653, "frequencies_at_zone_boundary_cm-1": {"L": [31, 31, 54, 54, 61, 74, 82, 86, 86, 87, 87, 89, 187, 187, 226, 285, 285, 296, 313, 318, 318, 387, 387, 590, 597, 597, 641], "X": [47, 47, 48, 49, 51, 76, 84, 85, 85, 88, 89, 91, 187, 187, 229, 284, 285, 299, 306, 318, 326, 368, 422, 590, 597, 604, 630]}, "dispersion_cm-1": {"(ζ, 0, 0)": {"ζ = 0": [0, 0, 0, 64, 64, 64, 80, 80, 81, 87, 87, 120, 183, 184, 227, 285, 287, 287, 305, 317, 323, 379, 379, 590, 597, 604, 650], "ζ = 1/2*": [24, 26, 48, 59, 59, 61, 81, 82, 84, 87, 88, 107, 185, 186, 228, 285, 286, 292, 305, 318, 325, 373, 402, 590, 597, 604, 639], "ζ = 1": [47, 47, 48, 49, 51, 76, 84, 85, 85, 88, 89, 91, 187, 187, 229, 284, 285, 299, 306, 318, 326, 368, 422, 590, 597, 604, 630]}, "(ζ, ζ, 0)": {"ζ = 0": [0, 0, 0, 64, 64, 64, 80, 80, 81, 87, 87, 120, 183, 184, 227, 285, 287, 287, 308, 317, 321, 379, 379, 590, 600, 604, 647], "ζ = 1/2*": [30, 38, 53, 57, 58, 66, 79, 84, 85, 86, 92, 97, 185, 188, 228, 287, 288, 290, 311, 318, 322, 387, 388, 590, 598, 606, 633], "ζ = 1": [47, 47, 48, 49, 51, 76, 84, 85, 85, 88, 89, 91, 187, 187, 229, 284, 285, 299, 306, 318, 326, 368, 422, 590, 597, 604, 630]}, "(ζ, ζ, ζ)": {"ζ = 0": [0, 0, 0, 64, 64, 64, 80, 80, 81, 87, 87, 120, 183, 183, 227, 285, 287, 287, 312, 317, 317, 379, 379, 590, 604, 604, 643], "ζ = 1/4*": [19, 19, 41, 60, 60, 63, 80, 80, 82, 90, 90, 110, 185, 185, 226, 286, 286, 290, 313, 317, 317, 383, 383, 590, 601, 601, 642], "ζ = 1/2": [31, 31, 54, 54, 61, 74, 82, 86, 86, 87, 87, 89, 187, 187, 226, 285, 285, 296, 313, 318, 318, 387, 387, 590, 597, 597, 641]}}, "density_of_states": {"bin_width_cm-1": 40, "percent_of_modes": [5, 18, 21, 0, 7, 4, 0, 18, 4, 6, 2, 0, 0, 0, 7, 7, 1]}, "mean_frequency_cm-1": 239, "mean_frequency_by_element_cm-1": {"Cs": 59, "Cr": 374, "F": 276}, "debye_temperature_of_the_mean_frequency_K": 458, "widest_gap_cm-1": 166, "branch_groups": [{"branches": 12, "range_cm-1": [0, 120], "kinetic_energy_percent": {"Cs": 50, "F": 42}}, {"branches": 2, "range_cm-1": [183, 188], "kinetic_energy_percent": {"F": 99}}, {"branches": 1, "range_cm-1": [226, 229], "kinetic_energy_percent": {"F": 100}}, {"branches": 6, "range_cm-1": [284, 326], "kinetic_energy_percent": {"F": 90}}, {"branches": 2, "range_cm-1": [368, 422], "kinetic_energy_percent": {"F": 100}}, {"branches": 4, "range_cm-1": [588, 653], "kinetic_energy_percent": {"F": 65, "Cr": 35}}], "zero_point_energy_meV_per_atom": 44.4, "vibrational_free_energy_meV_per_atom": {"50 K": 43, "100 K": 38, "200 K": 18, "298 K": -11, "600 K": -141, "1000 K": -371}, "vibrational_entropy_J_per_K_mol_atoms": {"50 K": 6.1, "100 K": 13.5, "200 K": 24.7, "298 K": 32.8, "600 K": 48.8, "1000 K": 61.2}, "isochoric_heat_capacity_J_per_K_mol_atoms": {"50 K": 8.4, "100 K": 13.3, "200 K": 18.9, "298 K": 21.5, "600 K": 23.9, "1000 K": 24.6}, "isochoric_specific_heat_at_298_K_J_per_g_K": 0.448, "mean_on_site_force_constant_N_per_m": {"Cs": 32, "Cr": 607, "F": 118}, "rms_displacement_along_one_axis_at_298_K_Å": {"Cs": 0.165, "Cr": 0.146, "F": 0.18}, "rms_displacement_along_one_axis_at_0_K_Å": {"Cs": 0.05, "Cr": 0.048, "F": 0.075}}, "ground_state": {"method": "r²SCAN+U", "program": "dft", "energy_above_hull_meV_per_atom": 0, "magnetic_order": "ferromagnetic", "kind_of_order_is_decided_in_this_method": false}, "notes_on_the_results": {"notes": ["The zone's boundary is listed only where a wave doubles the cell. The softest mode there has 61% of its kinetic energy on Cs, 26% on F and 13% on Cr, and moves the atoms mostly across the wavevector.", "The forces are those of its calculated ferromagnetic order at 0 K.", "Its d or f orbitals are ordered, and how its modes split depends on which of their states the search found.", "The remaining notes are on the crystal's structure and ground state.", "The magnetic order is undecided, since the lowest states are too close to rank with confidence."]}, "run_times": {"this_property": ["r²SCAN+U single point (9 atoms, 128 k-points, spin-polarised): 14 s on 4 vCPUs (AMD EPYC).", "r²SCAN+U single point, 31 runs (spin-polarised): from 18 s (9 atoms, 128 k-points) to 52 s (18 atoms, 64 k-points) on 16 vCPUs (AMD EPYC), summing to 18 min.", "PBEsol+U single point, 4 runs (9 atoms, spin-polarised): from 5 s (3×3×3 k-mesh, light settings) to 8 s (4×4×4 k-mesh) on 4 vCPUs (AMD EPYC), summing to 27 s.", "PBEsol+U search for the lowest filling of the orbitals, 2 runs (9 atoms, 16 k-points, spin-polarised, light settings): 4 to 11 s each on 4 vCPUs (AMD EPYC).", "PBEsol+U relaxation (9 atoms, 4×4×4 k-mesh, spin-polarised, 6 steps): 16 s on 4 vCPUs (AMD EPYC).", "PBEsol+U relaxation (9 atoms, 6×6×6 k-mesh, spin-polarised, 2 steps): 8 s on 16 vCPUs (AMD EPYC).", "PBEsol+U single point with band energies, 2 runs (9 atoms, 6×6×6 k-mesh, spin-polarised): 16 s (bands at 24 k-points) and 21 s (bands at 60 k-points) on 4 vCPUs (AMD EPYC).", "PBEsol+U DFPT permittivity and Born charges with their ground state (9 atoms, 5×5×5 k-mesh, further k-points of its own for the field's response, spin-polarised): 20 s on 16 vCPUs (AMD EPYC).", "phonopy, phonon spectrum and thermal properties from given force constants (9 atoms): 2 s on 4 vCPUs (Intel Xeon).", "phonopy, phonon density of states from given force constants (9 atoms): 2 s on 4 vCPUs (Intel Xeon).", "phonopy, phonon dispersion from given force constants (9 atoms): 2 s on 4 vCPUs (Intel Xeon).", "Together these used 5.1 vCPU-hours."]}}